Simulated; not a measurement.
{"formula": "Eu3Pd2Sn2", "space_group": "Pbcm", "property": "orbital make-up of the electronic states", "method": {"name": "r²SCAN, with Löwdin's projections of the states", "program": "our DFT code", "known_error": "In our tests on 61 crystals, our DFT code and VASP agreed within 0.05 eV on a centre and 1 point on a share nine times in ten, but another choice of orbitals often changes a share by 10 to 60% of itself, and typically moves a centre by 0.1 eV, or by 0.3 for an early metal's d and 0.7 for a metal's p."}, "notes": ["Our DFT code projects the states on free atoms' orbitals, made orthogonal by Löwdin's method, and our own script averages over energy, so counts and shares are approximate.", "A shell's centre is the mean energy of the middle 80% of its filled states, over all its element's atoms, and its marks are the means around their 10% and 90% points. Its count includes its share of the bonds, so a formally empty shell has one too.", "Energies are from the Fermi level, and states are counted down to −12 eV, or −17 for Eu 5d, Sn 5s and Sn 5p. A shell may have gaps between its marks, so its centre is a mean and needn't be a level. Weight in a distant band can pull a mark far out, and the centre too.", "Densities of states are of both spins, and are converged to about 5%, except beside narrow peaks and in dips. Those at the Fermi level are averaged over about 0.1 eV, so beside a steep edge they take in its tail.", "The rest of the states lies in shells that aren't named, such as most elements' outer s, or in no orbital, as between the atoms. Most metals' empty p shells aren't projected on, so their neighbours' counts and shares take in part of that weight.", "The d shell of Eu is wide enough to take in part of the neighbours' states, so its weight in the filled states and at the Fermi level can be too high.", "These states are calculated without spin–orbit coupling, which would split Eu 4f and Sn 5p.", "The remaining notes are on the crystal's structure and ground state.", "r²SCAN puts Eu's filled 4f levels too high, which narrows the gap of a compound of divalent Eu or closes it, and its volume can be 5% too small.", "r²SCAN can choose the wrong magnetic order in a metal."], "caution": "The crystal's structure or ground state is in some doubt; see the notes after the results.", "structure": {"cell": {"a": 5.981, "b": 8.719, "c": 14.076}, "sites": [["Eu", "4d", 0.1494, 0.2472, 0.25], ["Eu", "8e", 0.3502, 0.6053, 0.0981], ["Pd", "8e", 0.1169, 0.5353, 0.5887], ["Sn", "4c", 0.1533, 0.25, 0], ["Sn", "4d", 0.3471, 0.8979, 0.25]], "relaxed_in": "r²SCAN", "starting_structure": "a calculated one from the Materials Project"}, "values": {"filled_shells": {"Eu 5d": {"electrons_per_atom": 1.5, "centre_eV": -2.45, "lower_mark_eV": -6.8, "upper_mark_eV": -0.4}, "Eu 4f": {"electrons_per_atom": 6.8, "centre_eV": -0.36, "lower_mark_eV": -0.5, "upper_mark_eV": -0.2}, "Pd 4d": {"electrons_per_atom": 9.3, "centre_eV": -3.16, "lower_mark_eV": -4.0, "upper_mark_eV": -2.1}, "Sn 5s": {"electrons_per_atom": 1.3, "centre_eV": -7.53, "lower_mark_eV": -8.2, "upper_mark_eV": -4.3}, "Sn 5p": {"electrons_per_atom": 2.9, "centre_eV": -2.1, "lower_mark_eV": -4.1, "upper_mark_eV": -0.5}}, "states_at_the_fermi_level_per_eV_per_atom": 0.76, "mean_states_per_eV_per_atom_in_ranges_from_the_fermi_level": {"−1.5 to 0 eV": 2.46, "−0.3 to 0 eV": 2.76, "0 to 0.3 eV": 0.62, "0 to 1.5 eV": 0.61}, "shares_at_the_fermi_level_percent": {"Eu 4f": 38, "Eu 5d": 24, "Sn 5p": 22, "Pd 4d": 10, "Sn 5s": 1, "the rest": 5}, "states_at_the_fermi_level_per_eV_per_atom_of_its_element": {"Eu 5d": 0.43, "Eu 4f": 0.68, "Pd 4d": 0.26, "Sn 5s": 0.021, "Sn 5p": 0.6}}, "ground_state": {"method": "r²SCAN", "program": "our DFT code", "energy_above_hull_meV_per_atom": 0, "magnetic_order": "antiferromagnetic", "kind_of_order_is_decided_in_this_method": false}, "notes_on_the_results": {"notes": ["Within 1.5 eV of the Fermi level the density of states, per eV and atom and averaged over about 0.1 eV, is highest (11.48) at −0.35 eV. It stays above half of that from −0.47 to −0.23 eV. Within 1.5 eV of the Fermi level it is lowest (0.39) at +0.40 eV.", "The remaining notes are on the crystal's structure and ground state.", "The magnetic order is undecided, since the lowest states are too close to rank with confidence.", "Spin–orbit coupling takes the ground state's density of states at the Fermi level from 0.76 to 1.18 per eV per atom. So large a change may come from a sharp peak, and is then unreliable."]}, "run_times": {"this_property": ["Our DFT code, r²SCAN single point with density of states (56 atoms, 36 k-points, 240-point k-mesh for the density of states, spin-polarised): 15 min on 16 vCPUs (AMD EPYC)."]}}